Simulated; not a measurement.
{"formula": "SrAuScTe3", "space_group": "P2_1/m", "property": "orbital make-up of the electronic states", "method": {"name": "r²SCAN+rVV10, with Löwdin's projections of the states", "program": "our DFT code", "known_error": "In our tests on 61 crystals, our DFT code and VASP agreed within 0.05 eV on a centre and 1 point on a share nine times in ten, but another choice of orbitals often changes a share by 10 to 60% of itself, and typically moves a centre by 0.1 eV, or by 0.3 for an early metal's d and 0.7 for a metal's p."}, "notes": ["Our DFT code projects the states on free atoms' orbitals, made orthogonal by Löwdin's method, and our own script averages over energy, so counts and shares are approximate.", "A shell's centre is the mean energy of the middle 80% of its filled states, over all its element's atoms, and its marks are the means around their 10% and 90% points. Its count includes its share of the bonds, so a formally empty shell has one too.", "Energies are from the valence-band top, and states are counted down to −12 eV, or −17 for Sc 3d, Te 5s and Te 5p. A shell may have gaps between its marks, so its centre is a mean and needn't be a level. Weight in a distant band can pull a mark far out, and the centre too.", "The shares of the highest filled and the lowest empty state are means over any states that are degenerate with them. Those within 0.3 eV can differ, since a flatter band nearby can outweigh that state.", "The rest of the states lies in shells that aren't named, such as most elements' outer s, or in no orbital, as between the atoms. Most metals' empty p shells aren't projected on, so their neighbours' counts and shares take in part of that weight.", "The empty d shell of Sr is projected on for the shares, and not for the counts.", "The d shells of Sr and Sc are wide enough to take in part of the neighbours' states, so their weight in the filled states can be too high.", "These states are calculated without spin–orbit coupling, which would split Au 5d and Te 5p.", "The remaining notes are on the crystal's structure and ground state.", "Without spin–orbit coupling, a narrow gap in r²SCAN+rVV10 of a compound of Sb, Te, Hg or Tl can be too wide as well as too narrow.", "With spin–orbit coupling a gap in r²SCAN+rVV10 is usually too narrow, so it needn't be nearer the real one than the gap without."], "structure": {"cell": {"a": 8.304, "b": 4.259, "c": 10.095, "beta": 104.6}, "sites": [["Sr", "2e", 0.2146, 0.25, 0.2783], ["Au", "2e", 0.0831, 0.25, 0.591], ["Sc", "2e", 0.6816, 0.25, 0.1667], ["Te", "2e", 0.0863, 0.25, 0.8639], ["Te", "2e", 0.5697, 0.25, 0.8614], ["Te", "2e", 0.7131, 0.25, 0.4595]], "relaxed_in": "r²SCAN+rVV10", "starting_structure": "a calculated one from the Alexandria database"}, "values": {"filled_shells": {"Au 5d": {"electrons_per_atom": 9.8, "centre_eV": -4.49, "lower_mark_eV": -5.6, "upper_mark_eV": -2.3}, "Sc 3d": {"electrons_per_atom": 1.7, "centre_eV": -2.67, "lower_mark_eV": null, "upper_mark_eV": -1.3}, "Te 5s": {"electrons_per_atom": 1.8, "centre_eV": -11.39, "lower_mark_eV": -12.0, "upper_mark_eV": -9.1}, "Te 5p": {"electrons_per_atom": 4.8, "centre_eV": -2.83, "lower_mark_eV": -5.1, "upper_mark_eV": -1.2}}, "shares_within_0.3_eV_of_the_valence_band_top_percent": {"Te 5p": 72, "Au 5d": 16, "Sc 3d": 6, "Sr 4d": 4, "the rest": 2}, "shares_within_0.3_eV_of_the_conduction_band_bottom_percent": {"Sc 3d": 55, "Sr 4d": 20, "Te 5p": 10, "Te 5s": 1, "Au 5d": 1, "the rest": 12}, "shares_of_the_highest_filled_state_percent": {"Te 5p": 78, "Au 5d": 15, "Sc 3d": 5, "Sr 4d": 2, "the rest": 1}, "shares_of_the_lowest_empty_state_percent": {"Sc 3d": 53, "Sr 4d": 25, "Te 5p": 8, "Au 5d": 1, "Te 5s": 1, "the rest": 13}}, "ground_state": {"method": "r²SCAN+rVV10", "program": "our DFT code", "energy_above_hull_meV_per_atom": 26, "magnetic_order": "none"}, "notes_on_the_results": {"notes": ["Part of Sc 3d lies far down, among the s bands, which pull its lower mark down to −7.3 eV, so that isn't given as a value."]}, "run_times": {"this_property": ["Our DFT code, r²SCAN+rVV10 single point with density of states, 2 runs (12 atoms, 84 k-points, 546-point k-mesh for the density of states): 36 to 48 s each on 16 vCPUs (AMD EPYC).", "Of these, the runs added for the analysis of the shells (methods run: r²SCAN+rVV10) used 9.6 vCPU-minutes.", "Of these, the runs added for the analysis of the band edges (methods run: r²SCAN+rVV10) used 13 vCPU-minutes.", "A calculation may also rest on runs that weren't added for it."]}}